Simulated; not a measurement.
{"formula": "Tl5I4Cl", "space_group": "I4", "property": "electric field gradients and quadrupole couplings", "method": {"name": "r²SCAN+rVV10", "program": "dft", "known_error": "In our tests on 74 crystals, 83 quadrupole couplings of various elements lay typically 10% from the measured ones, and within 25% four times in five, though small ones can be far off."}, "notes": ["The gradients are for atoms at rest. Vzz is the tensor's principal value of largest size. A coupling is the size of eQVzz/h, for the isotope's tabulated quadrupole moment Q (Stone, IAEA, INDC(NDS)-0833, 2021). A site's number counts its element's sites in the structure's order.", "Spin–orbit coupling is left out, which can move the gradients at and beside Tl and I. In our tests it moved some heavy elements' by next to nothing, and Bi's in Bi₂Se₃ by over half.", "We haven't compared a gradient at Tl1 and Tl2 with measurement, so the known error doesn't cover it.", "The remaining notes are on the crystal's structure and ground state.", "Without spin–orbit coupling, the gap in r²SCAN+rVV10 of a halide of Tl or Pb is typically about 10% too narrow.", "With spin–orbit coupling a gap in r²SCAN+rVV10 is usually too narrow, so it needn't be nearer the real one than the gap without."], "caution": "Some of these results are doubtful; see the notes after them.", "values": {"sites": {"Tl1": {"Vzz_1e21_V_per_m2": 9.02, "asymmetry": 0.0}, "Tl2": {"Vzz_1e21_V_per_m2": 3.1, "asymmetry": 0.72}, "I": {"Vzz_1e21_V_per_m2": 2.8, "asymmetry": 0.81, "isotope": "127I", "quadrupole_coupling_size_MHz": 46.5, "highest_NQR_line_MHz": 12.7}, "Cl": {"Vzz_1e21_V_per_m2": 0.32, "asymmetry": 0.0, "Vzz_axis": "along c (towards a neighbouring Tl)", "isotope": "35Cl", "quadrupole_coupling_size_MHz": 0.642, "highest_NQR_line_MHz": 0.321}}}, "structure": {"cell": {"a": 10.758, "c": 6.87}, "sites": [["Tl", "2a", 0, 0, 0], ["Tl", "8c", 0.0979, 0.2761, 0.5176], ["I", "8c", 0.0868, 0.3077, 1.0219], ["Cl", "2a", 0, 0, 0.4526]], "relaxed_in": "r²SCAN+rVV10", "starting_structure": "a calculated one from the Alexandria database"}, "ground_state": {"method": "r²SCAN+rVV10", "program": "dft", "energy_above_hull_meV_per_atom": 34, "magnetic_order": "none"}, "notes_on_the_results": {"notes": ["By Löwdin's projections, Cl's p orbital along the axis of Vzz holds 1.82 electrons, and the two across it 1.81 each on average. These counts move charge from anions to cations, so they compare only between sites with like neighbours, and to about 0.03 electron. In our tests an imbalance of under 0.2 electron followed the gradient poorly.", "Where the asymmetry is near 1, Vzz's sign and axis say little."]}, "run_times": {"this_property": ["r²SCAN+rVV10 single point with electric field gradients (10 atoms, 96 k-points): 25 s on 4 vCPUs (AMD EPYC).", "r²SCAN+rVV10 single point (10 atoms, 96 k-points): 79 s on 4 vCPUs (Intel Xeon).", "Together these used 6.9 vCPU-minutes."]}}